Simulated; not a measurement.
{"material": "amorphous Ga₁₀Te₉₀", "family": "selector and phase-change alloys", "design": {"base": "Te", "second": "Ga", "second_percent": 10, "third": null, "third_percent": 0, "fourth": null, "fourth_percent": 0}, "nominal_atomic_percent": {"Ga": 10.0, "Te": 90.0}, "method": "A learned potential (a NEP) made 4 melts of about 100 atoms at 1400 K. The DFT code then cooled them on r²SCAN+rVV10's own forces, from 1200 to 300 K at 14 K/ps under 0.3 GPa, at Γ, with large-core PAW datasets, a cutoff of 300 eV, a smearing of 0.15 eV, steps of 12 fs and a loose convergence of the electrons. It then relaxed the atoms and the volume at 0 K, with its usual datasets. The load was chosen to bring six trial glasses near their measured densities when a learned potential cooled them. So fast a quench leaves more disorder than a real glass has, and the composition may really crystallise or unmix. The DFT code calculated the cells in r²SCAN+rVV10 at Γ, without spin. A cell counts as relaxed if no force is over 0.15 eV/Å. A learned potential proposes how the ions follow a strain or a field, and directions in which it slides are pinned. That can leave one cell's modulus a fifth too high. The moduli are Voigt's averages, an upper bound. Neighbours are counted within 0.4 Å of the sum of their covalent radii but not across four-membered rings, and their means are over the atoms. The mean bond length averages each kind of bond's median. The formation energy is from the elements' crystals, in the same build and at the same cutoff but on their own k-meshes, with no correction. The electrons' responses are plain r²SCAN's. ε∞ and the Born charges are by perturbation theory, on a shifted 2×2×2 mesh. The spectrum is the DFT code's, of independent electrons on a 2×2×2 mesh, with the empty bands raised by HSE06's shift. Tauc's line is fitted where α is 100,000 to 400,000 per cm. The index is at 1550 nm, from that spectrum alone. The index leaves out the defects' absorption, below the Tauc gap or under 0.25 eV in r²SCAN. From that cut up to the foot of the range of Tauc's fit, or to 0.2 eV above the cut if that is higher, ε₂ is capped by a curve of Tauc's form, (1 − cut/E)², which is scaled to meet the spectrum there, so that ε₂ falls to zero with no step. That shape is a choice. The index's standard error holds the cut and the cap still. A nearly gapless cell's index can be a fifth from the others'. The gap between a cell's HSE06 levels is left out where its gap at Γ in r²SCAN+rVV10 is under 0.25 eV, as such a cell may have a lower state with spin. In plain r²SCAN the mean gap of the cells whose HSE06 gaps are given is 0.60 eV at Γ, but 0.33 eV on the spectrum's mesh, so a gap at Γ can overstate a cell's band gap.", "check_against_measurements": "None of these values has been checked against measurements.", "density_g_per_cm3": {"mean": 5.525, "standard_error": 0.062, "cells": 4}, "youngs_modulus_gpa": null, "refractive_index": {"mean": 4.297, "standard_error": 0.136, "cells": 4}, "tauc_gap_ev": {"mean": 0.733, "standard_error": 0.029, "cells": 4}, "mean_coordination": {"mean": 2.51, "standard_error": 0.017, "cells": 4}, "mean_bond_length_angstrom": {"mean": 2.771, "standard_error": 0.007, "cells": 4}, "formation_energy_ev_per_atom": {"mean": 0.015, "standard_error": 0.0, "cells": 4}, "reuss_lower_bound_on_youngs_modulus_gpa": null, "neighbours": {"Ga": {"Te": {"number": 4.0, "median_distance_angstrom": 2.636}}, "Te": {"Ga": {"number": 0.444, "median_distance_angstrom": 2.636}, "Te": {"number": 1.9, "median_distance_angstrom": 2.835}}}, "spectrum": {"note": "Near and below the gap it includes the defect states that so fast a quench leaves. There one cell's transition can dominate, and so coarse a mesh can exaggerate it.", "photon_energy_ev": [0.2, 0.7, 1.2, 1.7, 2.2, 2.7, 3.2, 3.7], "epsilon_2": [0.0, 4.735, 6.755, 14.177, 17.679, 17.586, 14.849, 10.995]}, "each_cells_hse06_gap_between_levels_at_gamma_ev": [null, 1.118, null, 0.584], "hse06_shift_of_the_spectrum_ev": 0.298, "each_cells_refractive_index": [4.378, 4.191, 4.616, 3.979], "notes_on_the_results": {"why_null": "Values of youngs_modulus_gpa and reuss_lower_bound_on_youngs_modulus_gpa that aren't known to be sound are left out.", "remarks": ["Cell 1 gave no response to a field. Its gap in r²SCAN is under 0.25 eV, at Γ or on a 2×2×2 mesh, which is too narrow for a response to a field.", "Cell 3 gave no response to a field. Its gap in r²SCAN is under 0.25 eV, at Γ or on a 2×2×2 mesh, which is too narrow for a response to a field.", "Cell 4 gave no response to a field. Its gap in r²SCAN is under 0.25 eV, at Γ or on a 2×2×2 mesh, which is too narrow for a response to a field.", "HSE06's highest filled and lowest empty levels at Γ may be a defect's.", "HSE06's shift is how much further apart it puts the six levels on each side of the gap, on average, than r²SCAN does.", "Tauc's line is fitted to the cells' mean r²SCAN spectrum of independent electrons, raised by HSE06's shift, where α is 100,000 to 400,000 cm⁻¹.", "The cells that have a spectrum have a mean density of 5.525 g/cm³.", "These cells' mean spectrum absorbs at the index's wavelength (α is about 40,000 cm⁻¹, before any cap), so that figure is the real part.", "The index depends on the place and the shape of its cut. With a linear ramp from 0.2 eV below the cut to 0.2 eV above it, in place of the cap, it would be 4.344."]}, "run_times": ["melt and quench on a learned NEP in LAMMPS, and an anneal on PET-MAD-S 1.6, of which only 4 hot melts are used here, 6 runs (100 atoms): 958 to 1,238 s each on 4 vCPUs (AMD EPYC).", "r²SCAN+rVV10 dynamics in the DFT code, for one of a quench's four stages, 16 runs (100 atoms): 168 to 232 s each on one H100.", "r²SCAN+rVV10 relaxation, 4 runs (100 atoms): 224 to 463 s each on 8 vCPUs (Intel Xeon).", "r²SCAN optical spectrum and HSE06 levels in the DFT code, 4 runs (100 atoms): 181 to 271 s each on 16 vCPUs (AMD EPYC, Intel Xeon).", "r²SCAN+rVV10 elastic constants in the DFT code, with the ions' moves proposed by the learned potential PET-MAD-S 1.6, 4 runs (100 atoms): 225 to 455 s each on 16 vCPUs (AMD EPYC, Intel Xeon).", "r²SCAN response to a field in the DFT code (100 atoms): 43 s on one H100.", "r²SCAN+rVV10 force constants in the DFT code, along moves proposed by the learned potential PET-MAD-S 1.6 (100 atoms): 131 s on 16 vCPUs (AMD EPYC)."]}